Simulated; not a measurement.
{"material": "amorphous In₃₂Zn₃₀Ga₂₂Ge₁₆ oxide", "family": "amorphous oxide semiconductors", "design": {"base": "In", "second": "Zn", "second_percent": 30, "third": "Ge", "third_percent": 16, "fourth": "Ga", "fourth_percent": 22}, "nominal_atomic_percent": {"Ga": 9.05, "Ge": 6.58, "In": 13.17, "O": 58.85, "Zn": 12.35}, "method": "The learned potential PET-MAD-S 1.6 cooled 6 melts of about 99 atoms (starting temperature 3200 to 3700 K) at 70 to 81 K/ps, with its pressure corrected to DFT's, to 45% of their starting temperature, and then to 300 K in a few ps. r²SCAN+rVV10 then relaxed each glass's atoms and volume at 0 K. Springs kept the hot anions from pairing. So fast a quench leaves more disorder than a real glass has, and the composition may really crystallise or unmix. VASP then calculated the cells in r²SCAN+rVV10 at one k-point, without spin. A cell counts as relaxed if no force is over 0.15 eV/Å. A learned potential proposes how the ions follow a strain or a field, and directions in which it slides are pinned. That can leave one cell's modulus a fifth too high. The moduli are Voigt's averages, an upper bound. Neighbours are counted within 1.32 times the cation's usual distance to its three nearest anions, and their means are over the cations. The mean bond length averages each kind of bond's median. The formation energy is from the elements' crystals and molecules, whose runs had their own cutoff and k-meshes, with no correction. The electrons' responses are plain r²SCAN's. ε∞ is from our DFT code, by perturbation theory on a 3×3×3 mesh, with the cells as VASP had relaxed them. The ions' part of κ is VASP's, with Born charges from a finite field at one k-point. The spectrum is VASP's, of independent electrons on a 3×3×3 mesh, with the empty bands raised by HSE06's shift. Tauc's line is fitted where α is 30,000 to 200,000 per cm, and no gap is given where it ends well below the cells' lowest transitions. The index is at 633 nm, from our DFT code's ε∞, with that spectrum's dispersion.", "check_against_measurements": {"summary": "Against measurements on dense films and bulk glasses of oxides and oxynitrides, this method's mean error, and its root-mean-square error in a change, were: density 1% low and 5% (45 cases); Young's modulus 18% low and 21% (29 cases); index 1% high and 3% (34 cases); dielectric constant κ 3% low and 37% (76 cases); Tauc gap 13% low and 23% (31 cases, and 1 with no value). Over amorphous materials of all sorts, they were 1% high and 2% for 50 bond lengths, and 1% high and 13% for 53 coordination numbers. No formation energy or thermal conductivity was compared. Those cases had ε∞ from VASP's finite field at one k-point, so the index and κ with our DFT code's ε∞ haven't been compared with measurements.", "properties": {"density": {"bar": "met", "least_change_taken_as_resolved": "12%"}, "Young's modulus": {"bar": "missed, with an error in a change of 21% (23% among films), against a bar of 11% and 64% for predicting no change", "least_change_taken_as_resolved": "26%"}, "refractive index": {"bar": "missed, with an error in a change of 4.1% among films, against a bar of 3.5% and 19% for predicting no change", "least_change_taken_as_resolved": "7%"}, "dielectric constant κ": {"bar": "missed, with an error in a change of 37% (45% among films), against a bar of 15% and 90% for predicting no change", "least_change_taken_as_resolved": "57%"}, "mean bond length": {"bar": "missed, with an error in a change of 2.7% among films, against a bar of 2% and 22% for predicting no change", "least_change_taken_as_resolved": "4%"}, "mean coordination number": {"bar": "missed, with an error in a change of 13% (15% among films), against a bar of 10% and 69% for predicting no change", "least_change_taken_as_resolved": "17%"}}}, "density_g_per_cm3": {"mean": 5.8, "standard_error": 0.058, "cells": 6}, "youngs_modulus_gpa": {"mean": 96.698, "standard_error": 3.705, "cells": 6}, "refractive_index": {"mean": 2.031, "standard_error": 0.007, "cells": 4}, "static_dielectric_constant": {"mean": 14.976, "standard_error": 0.673, "cells": 4}, "mean_coordination": {"mean": 4.898, "standard_error": 0.07, "cells": 6}, "mean_bond_length_angstrom": {"mean": 2.004, "standard_error": 0.005, "cells": 6}, "formation_energy_ev_per_atom": {"mean": -1.78, "standard_error": 0.004, "cells": 6}, "reuss_lower_bound_on_youngs_modulus_gpa": 81.937, "neighbours": {"Ga": {"O": {"number": 4.741, "median_distance_angstrom": 1.907}}, "Ge": {"O": {"number": 4.385, "median_distance_angstrom": 1.783}}, "In": {"O": {"number": 5.654, "median_distance_angstrom": 2.151}}, "O": {"Ga": {"number": 0.734, "median_distance_angstrom": 1.907}, "Ge": {"number": 0.49, "median_distance_angstrom": 1.783}, "In": {"number": 1.264, "median_distance_angstrom": 2.151}, "Zn": {"number": 0.937, "median_distance_angstrom": 1.997}}, "Zn": {"O": {"number": 4.479, "median_distance_angstrom": 1.997}}}, "notes_on_the_results": {"remarks": ["HSE06's highest filled and lowest empty levels at Γ, which may be a defect's, lie 2.54, 2.65, 2.70, 2.63 eV apart in the cells. It puts the six levels on each side of the gap 1.22 eV further apart, on average, than r²SCAN does.", "No Tauc gap is given, since the fitted line ends below the cells' lowest transitions.", "The cells' own indices are 2.044, 2.024, 2.040, 2.015, and those cells' mean density is 5.812 g/cm³."]}, "run_times": ["r²SCAN response to a field in our DFT code, 4 runs (97 to 102 atoms): 26 to 33 s each on one H100."]}